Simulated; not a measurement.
{"formula": "Pd4Se", "space_group": "Fdd2", "property": "optical response and colour of a metal", "method": {"name": "r²SCAN", "program": "dft", "known_error": "In our tests on 21 metals, its reflectance near 633 nm missed the measured one by 4 percentage points in the median, but by 19 to 28 in copper, TiN and AuAl₂, and in an earlier test by 38 in VN."}, "notes": ["The spectrum is that of independent particles, without local fields or spin–orbit coupling. The free electrons' damping isn't calculated, but taken as 0.1 eV. The transitions between bands are smeared by 0.1 eV, and their lifetimes, which would smooth peaks and dips, are left out.", "A reflectance is a flat surface's at normal incidence, and the colour is that of its mirror reflection in daylight. They and ε are means over polarisations. The film is free-standing and has that mean ε, and the sunlight is AM1.5G. The sphere is far smaller than the wavelength, and a value for a range is a mean over photon energy.", "The lowest plasmon is taken as the first energy at which ε₁ rises through zero with an ε₂ under 2, or under 5 if that zero is sharp."], "values": {"unscreened_plasma_energy_of_free_electrons_eV": 2.64, "least_unscreened_plasma_energy_over_polarisations_eV": 1.95, "polarisation_of_plasmon_and_onset": "along c", "lowest_plasmon_eV": null, "interband_onset_eV": null, "reflectance_percent": {"450 nm": 52, "550 nm": 56, "633 nm": 59, "650 nm": 60}, "permittivity_at_633_nm": {"ε1": -5.3, "ε2": 20}, "interband_ε2": {"0.5 eV": 87, "0.75 eV": 68, "1 eV": 47, "1.25 eV": 36, "1.5 eV": 30, "2 eV": 19, "3 eV": 13, "5 eV": 4.6}, "plasmonic_quality_−ε1/ε2_at_633_nm": 0.27, "colour_CIELAB": {"L*": 80, "a*": 1, "b*": 4, "C*": 4}, "sunlight_absorbed_by_an_opaque_piece_percent": 39, "daylight_through_a_10_nm_film_percent": 25, "width_of_hyperbolic_range_eV": 0.0, "absorption_of_a_small_sphere_in_water_um2_per_um3": {"400 to 700 nm": 17, "700 to 1350 nm": 4.4}, "mean_interband_ε2_from_800_to_2500_nm": 51}, "structure": {"cell": {"a": 9.973, "b": 11.81, "c": 5.425}, "sites": [["Pd", "16b", 0.0716, 0.1189, 0], ["Pd", "16b", 0.0917, 0.1851, 0.5], ["Se", "8a", 0, 0, 0.6104]], "relaxed_in": "r²SCAN", "starting_structure": "a calculated one from the Alexandria database"}, "ground_state": {"method": "r²SCAN", "program": "dft", "energy_above_hull_meV_per_atom": 83, "magnetic_order": "none"}, "notes_on_the_results": {"notes": ["The free electrons' plasma energy is 2.64 eV (2.0 along a, 2.8 along b and 3.0 along c). The plasmon is given for light polarised along c, where the crystal conducts best. That polarisation's ε₁ first rises through zero at 0.50 eV, but with an ε₂ of 65 that is too damped to count as a plasmon. That polarisation has no plasmon up to 24 eV.", "For light polarised along c, the ε₂ of the transitions between bands is already over 1 at 0.3 eV, the lowest energy that is looked at, so no onset is given.", "At 633 nm, depending on the polarisation, it reflects 56% along a, 61% along b and 61% along c, a contrast of 5 points.", "The absorption of a small sphere of it in water has no strong, clear peak between 0.5 and 5 eV, but rises to 93 μm² per μm³ by 5 eV. The sphere's plasmon needs ε₁ near −3.5 and a small ε₂.", "From 5.29 eV to 6.15 eV, ε₁ is negative for one polarisation and positive for another, and that is the widest of several such stretches. But to count as hyperbolic it has to be larger in size than ε₂ in both, and no such range is 0.05 eV wide. Within that stretch it comes nearest at 5.80 eV, where ε is 0.25 + 4.0i along a, −0.41 + 3.9i along b and 0.45 + 4.2i along c.", "The remaining notes are on the crystal's structure and ground state.", "The crystal lies 83 meV per atom above another structure of this formula, one from the Materials Project in space group P-42_1c."]}, "run_times": {"this_property": ["r²SCAN single point with independent-particle optics (10 atoms, 8×8×8 k-mesh, 178 bands, k·p interpolation between the k-points): 5.5 min on 4 vCPUs (AMD EPYC)."]}}